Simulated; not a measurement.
{"formula": "TaTe2", "space_group": "C2/m", "property": "vacancy", "of": {"defect": "Te vacancy", "site": ["Te", "4i", 0.295, 0, 0.3804], "charge": 0}, "method": {"name": "r²SCAN+rVV10 supercell, relaxed in a fixed cell", "program": "dft", "known_error": "In 25 pure metals the vacancy's energy was 0.3 eV from the measured one on average and up to 1.1 eV off; no alloy or metallic compound was checked, and of magnetic compounds only two oxides, whose O vacancies were 0.3 and 0.9 eV too high."}, "notes": ["It is in a supercell of 54 atoms that repeats every 11.0 Å.", "In the compound the chemical potential of Te is at most its element's, and wherever it is lower, the vacancy costs less by as much.", "An element's sites are numbered in the order in which the structure lists them.", "The values leave out spin–orbit coupling."], "values": {"formation_energy_with_its_atom_put_in_its_element_eV": 2.34, "the_same_with_no_atom_moved_eV": 2.84, "element_as": "trigonal Te (space group P3_121)", "change_of_net_moment_muB": 0.0}, "structure": {"cell": {"a": 14.876, "b": 3.662, "c": 9.475, "beta": 111.43}, "sites": [["Ta", "2a", 0, 0, 0], ["Ta", "4i", 0.3611, 0, 0.71], ["Te", "4i", 0.0058, 0, 0.3064], ["Te", "4i", 0.295, 0, 0.3804], ["Te", "4i", 0.3525, 0, 0.986]], "relaxed_in": "r²SCAN+rVV10", "starting_structure": "a measured one from the Crystallography Open Database"}, "ground_state": {"method": "r²SCAN+rVV10", "program": "dft", "energy_above_hull_meV_per_atom": 0, "magnetic_order": "none"}, "notes_on_the_results": {"notes": ["Of the sites that DFT relaxed, the cheapest is Te2.", "Relaxing moves the nearest atoms: 3 Ta by 0.09 to 0.26 Å outwards.", "A learned potential (PET-OMat) gave DFT its first guesses, and found no other low minimum by pushing the atoms around this vacancy. Also relaxed: Te3, 0.41 eV higher (its largest move is Ta's 0.30 Å); Te1, 0.80 eV higher (its largest move is Ta's 0.21 Å). That comparison is only on the relaxation's coarser k-points."]}, "run_times": {"this_property": ["The learned potential PET-OMat, relaxations of a supercell with a vacancy (53 atoms, 3 defect positions): 29 s on 16 vCPUs (Intel Xeon).", "r²SCAN+rVV10 relaxation in a fixed cell, 5 runs (12 k-points): from 77 s (54 atoms, 7 steps) to 2.1 min (53 atoms, 11 steps) on 16 vCPUs (AMD EPYC), summing to 7.9 min.", "r²SCAN+rVV10 single point, 14 runs: from 29 s (53 atoms, 12 k-points) to 2.7 min (53 atoms, 108 k-points) on 16 vCPUs (AMD EPYC), summing to 19 min.", "r²SCAN+rVV10 single point (9 atoms, 72 k-points): 28 s on 4 vCPUs (AMD EPYC).", "Together these used 7.3 vCPU-hours.", "Its runs, timed or not, include those on the perfect crystal, but not any shared ones behind its element's energy."]}}